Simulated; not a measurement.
{"formula": "C22H26CuF6N6O2Si", "space_group": "P-1", "property": "magnetic ground state among collinear orders", "method": {"name": "r²SCAN+rVV10", "program": "dft", "known_error": "On insulators without a U in our tests, it told rightly whether a magnet has a net moment or is an antiferromagnet in 124 of 135, missed measured ordered moments by 0.4 μB on average, and gave an order to 9 of 22 that really have none. Its competing phases and elements may have used any of our builds. Put on one zero, their energies agreed within 0.13 meV per atom in nine of ten, but about one magnetic run in fifty ended in another state."}, "notes": ["The moments are spins alone, and a site's is that within a sphere whose radius is about 0.4 of its atom's shortest bond.", "A label such as N1 counts that element's sites, in the structure's order.", "Without a U, the gap in r²SCAN+rVV10 of a compound with moments on an open d shell can be several times too narrow."], "caution": "Some of these results are doubtful; see the notes after them.", "structure": {"cell": {"a": 7.884, "b": 8.312, "c": 9.763, "alpha": 112.2, "beta": 90.78, "gamma": 100.58}, "sites": [["N", "2i", 0.1255, 0.0559, 0.8413], ["N", "2i", 0.2063, 0.908, 0.0335], ["N", "2i", 0.2421, 0.7994, 0.7785], ["H", "2i", -0.0004, 0.4581, 0.1584], ["H", "2i", 0.0372, 0.4783, 0.3447], ["H", "2i", 0.0604, 0.3007, 0.9018], ["H", "2i", 0.1612, 0.3473, 0.6742], ["H", "2i", 0.2045, 0.5707, 0.2596], ["H", "2i", 0.2002, 0.0169, 0.2598], ["H", "2i", 0.25, 0.3024, 0.2466], ["H", "2i", 0.2754, 0.1093, 0.4841], ["H", "2i", 0.2873, 0.7044, 0.694], ["H", "2i", 0.3024, 0.8364, 0.5314], ["H", "2i", 0.4118, 0.852, 0.3113], ["H", "2i", 0.4478, 0.6185, 0.8397], ["H", "2i", 0.47, 0.3576, 0.9031], ["Cu", "1a", 0, 0, 0], ["Si", "1h", 0.5, 0.5, 0.5], ["C", "2i", 0.0962, 0.4599, 0.2405], ["C", "2i", 0.1141, 0.2022, 0.8157], ["C", "2i", 0.1666, 0.2264, 0.69], ["C", "2i", 0.2003, 0.933, 0.7437], ["C", "2i", 0.2304, 0.0906, 0.5824], ["C", "2i", 0.246, 0.9418, 0.6076], ["C", "2i", 0.2585, 0.9266, 0.1714], ["C", "2i", 0.2794, 0.8051, 0.9179], ["C", "2i", 0.3747, 0.8357, 0.1992], ["C", "2i", 0.3946, 0.7027, 0.9364], ["C", "2i", 0.4405, 0.7181, 0.0781], ["O", "2i", 0.1514, 0.2951, 0.1816], ["F", "2i", 0.2933, 0.5138, 0.5436], ["F", "2i", 0.4255, 0.2963, 0.3618], ["F", "2i", 0.4784, 0.5964, 0.3787]], "relaxed_in": "r²SCAN+rVV10", "starting_structure": "a measured one from the Crystallography Open Database"}, "values": {"magnetic_order": "ferromagnetic", "kind_of_order_is_decided_in_this_method": false, "net_moment_μB_per_formula_unit": 1.0, "magnetisation_T": 0.02, "site_moments_μB": {"N1": 0.06, "N2": 0.06, "Cu": 0.65}}, "ground_state": {"method": "r²SCAN+rVV10", "program": "dft", "energy_above_hull_meV_per_atom": 207}, "notes_on_the_results": {"notes": ["The magnetic order is undecided, since the lowest states are too close to rank with confidence. One of them has opposed spins and no net moment, and the values are for another. The spins lie 7.9 Å or more apart and hardly couple, so they would be paramagnetic at all but the lowest temperatures.", "This is the lowest state found from nine collinear starts. With the full k-points, and relaxed only where that promised a gain, the best other state, in which the share of Cu–Cu pairs that are opposed is all at 7.88 Å, all at 8.31 Å and all at 9.76 Å, lies within 0.1 meV per Cu of it."]}}